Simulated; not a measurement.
{"formula": "Mn3SnC", "space_group": "Pm-3m", "property": "orbital make-up of the electronic states", "method": {"name": "r²SCAN, with Löwdin's projections of the states", "program": "our DFT code", "known_error": "In our tests on 61 crystals, our DFT code and VASP agreed within 0.05 eV on a centre and 1 point on a share nine times in ten, but another choice of orbitals often changes a share by 10 to 60% of itself, and typically moves a centre by 0.1 eV, or by 0.3 for an early metal's d and 0.7 for a metal's p."}, "notes": ["Our DFT code projects the states on free atoms' orbitals, made orthogonal by Löwdin's method, and our own script averages over energy, so counts and shares are approximate.", "A shell's centre is the mean energy of the middle 80% of its filled states, over all its element's atoms, and its marks are the means around their 10% and 90% points. Its count includes its share of the bonds, so a formally empty shell has one too.", "Energies are from the Fermi level, and states are counted down to −12 eV, or −17 for Sn 5s, Sn 5p and C 2p. A shell may have gaps between its marks, so its centre is a mean and needn't be a level. Weight in a distant band can pull a mark far out, and the centre too.", "Densities of states are of both spins, and are converged to about 5%, except beside narrow peaks and in dips. Those at the Fermi level are averaged over about 0.1 eV, so beside a steep edge they take in its tail.", "The rest of the states lies in shells that aren't named, such as most elements' outer s, or in no orbital, as between the atoms. Most metals' empty p shells aren't projected on, so their neighbours' counts and shares take in part of that weight.", "These states are calculated without spin–orbit coupling, which would split Sn 5p.", "The remaining notes are on the crystal's structure and ground state.", "r²SCAN can give a metal moments that are too large, or that the real one lacks, and can choose the wrong order.", "r²SCAN's large moments on Mn made several metals' volumes over 5% too large in our tests."], "caution": "The crystal's structure or ground state is in some doubt; see the notes after the results.", "values": {"filled_shells": {"Mn 3d": {"electrons_per_atom": 5.6, "centre_eV": -2.85, "lower_mark_eV": -5.0, "upper_mark_eV": -0.8}, "Sn 5s": {"electrons_per_atom": 1.5, "centre_eV": -8.43, "lower_mark_eV": -9.4, "upper_mark_eV": -3.3}, "Sn 5p": {"electrons_per_atom": 3.2, "centre_eV": -3.71, "lower_mark_eV": -6.3, "upper_mark_eV": -1.1}, "C 2p": {"electrons_per_atom": 3.7, "centre_eV": -4.38, "lower_mark_eV": -6.4, "upper_mark_eV": -1.4}}, "states_at_the_fermi_level_per_eV_per_atom": 0.77, "mean_states_per_eV_per_atom_in_ranges_from_the_fermi_level": {"−1.5 to 0 eV": 0.64, "−0.3 to 0 eV": 0.65, "0 to 0.3 eV": 0.62, "0 to 1.5 eV": 0.49}, "shares_at_the_fermi_level_percent": {"Mn 3d": 77, "Sn 5p": 10, "C 2p": 4, "Sn 5s": 1, "the rest": 8}, "states_at_the_fermi_level_per_eV_per_atom_of_its_element": {"Mn 3d": 0.99, "Sn 5s": 0.024, "Sn 5p": 0.39, "C 2p": 0.15}}, "structure": {"cell": {"a": 4.091}, "sites": [["Mn", "3c", 0, 0.5, 0.5], ["Sn", "1a", 0, 0, 0], ["C", "1b", 0.5, 0.5, 0.5]], "relaxed_in": "r²SCAN", "starting_structure": "a calculated one from the Materials Project"}, "ground_state": {"method": "r²SCAN", "program": "our DFT code", "energy_above_hull_meV_per_atom": 0, "magnetic_order": "antiferromagnetic"}, "notes_on_the_results": {"notes": ["Within 1.5 eV of the Fermi level the density of states, per eV and atom and averaged over about 0.1 eV, is highest (0.89) at −1.40 eV. It stays above half of that from −1.68 to −0.68 eV. Within 1.5 eV of the Fermi level it is lowest (0.28) at +0.45 eV.", "The remaining notes are on the crystal's structure and ground state.", "In its magnetic order, a distortion strains the crystal by up to 2.9%, which is averaged out in the structure that is given."]}, "run_times": {"this_property": ["Our DFT code, r²SCAN single point with density of states (10 atoms, 8×8×8 k-mesh, 14×14×14 k-mesh for the density of states, spin-polarised): 53 s on 16 vCPUs (Intel Xeon)."]}}